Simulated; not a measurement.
{"formula": "Sr2Zn3AlSn4", "space_group": "P-4m2", "property": "relaxed structure and formation energy", "method": {"name": "r²SCAN", "program": "dft", "known_error": "On alloys and other crystals with few anions or none in our tests, it missed measured formation enthalpies by 0.05 eV per atom and volumes by 1.5% on average. Its competing phases and elements may have used any of our builds. Put on one zero, their energies agreed within 0.13 meV per atom in nine of ten, but about one magnetic run in fifty ended in another state."}, "notes": ["A learned potential took the relaxation's first steps, and DFT finished it. No distortion of lower symmetry was looked for, except any that an order of spins or orbitals brings, so the crystal may be unstable against one.", "The values with spin–orbit coupling rest on a further run, with no atom moved. All the others leave it out.", "The hull is built from a list of measured and predicted phases of these elements, in the same method. Most of those were relaxed by a learned potential and then loosely by DFT, which in a few left the potential's cell as it was.", "The states at the Fermi level are averaged over about 0.1 eV.", "A label such as Zn1 counts that element's sites, in the structure's order.", "The formation energy is relative to fcc Sr (ferromagnetic in r²SCAN, unlike the real metal; the moments lower that metal by about 8 meV per Sr atom), hcp Zn, fcc Al and grey Sn.", "Our list of phases has no other structure of this formula, so none was compared.", "r²SCAN puts grey tin, the reference for Sn, about 0.1 eV per atom too far below white tin, the metal (against the real difference in Mehl et al., arXiv:2010.07168). So a metal's formation energy can be about 0.1 eV too high for each Sn atom, as our fit to measured intermetallics also finds, with a wide scatter. That changes its energy above the hull only where elemental Sn is a competing phase."], "structure": {"cell": {"a": 4.706, "c": 11.186}, "sites": [["Sr", "2g", 0, 0.5, 0.2505], ["Zn", "1a", 0, 0, 0], ["Zn", "2g", 0, 0.5, 0.6331], ["Al", "1b", 0.5, 0.5, 0], ["Sn", "1c", 0.5, 0.5, 0.5], ["Sn", "1d", 0, 0, 0.5], ["Sn", "2g", 0, 0.5, 0.8675]], "relaxed_in": "r²SCAN", "before_relaxation": {"source": "a calculated one from the Alexandria database", "space_group": "P-4m2", "cell": {"a": 4.726, "c": 11.379}, "sites": [["Sr", "2g", 0, 0.5, 0.25], ["Zn", "1a", 0, 0, 0], ["Zn", "2g", 0, 0.5, 0.6345], ["Al", "1b", 0.5, 0.5, 0], ["Sn", "1c", 0.5, 0.5, 0.5], ["Sn", "1d", 0, 0, 0.5], ["Sn", "2g", 0, 0.5, 0.8673]]}}, "values": {"formation_energy_eV_per_atom": -0.371, "energy_above_hull_meV_per_atom": 20, "cohesive_energy_eV_per_atom": 2.83, "band_gap_eV": 0.0, "states_at_fermi_level_per_eV_per_atom": 0.18, "unenhanced_sommerfeld_coefficient_mJ_per_K2_per_mol_of_atoms": 0.42, "density_g_per_cm3": 5.85, "volume_Å3_per_atom": 24.77, "magnetic_order": "none", "formation_energy_with_spin_orbit_eV_per_atom": -0.371, "band_gap_with_spin_orbit_eV": 0.0, "states_at_fermi_level_with_spin_orbit_per_eV_per_atom": 0.19, "dimensions_of_bonding": 3, "is_polar": false, "nearest_neighbours_Å": {"Zn–Sn": 2.62, "Al–Sn": 2.78, "Sr–Zn": 3.57}, "neighbours": {"Sr": "6 Zn (4 at 3.57 and 2 at 3.66 Å), 8 Sn (4 at 3.58 and 4 at 3.65 Å) and 2 Al at 3.66 Å [1 more Sn at 4.28 Å]", "Zn1": "4 Sn at 2.78 Å, 4 Al at 3.33 Å and 4 Sr at 3.66 Å", "Zn2": "5 Sn (1 at 2.62 and 4 at 2.78 Å) and 4 Sr at 3.57 Å", "Al": "4 Sn at 2.78 Å, 4 Zn at 3.33 Å and 4 Sr at 3.66 Å", "Sn1 and Sn2": "4 Zn at 2.78 Å, 4 Sn at 3.33 Å and 4 Sr at 3.65 Å [distorted cuboctahedron]", "Sn3": "3 Zn (1 at 2.62 and 2 at 2.78 Å), 2 Al at 2.78 Å and 4 Sr at 3.58 Å [1 more Sr at 4.28 Å]"}, "lowest_mixture_of_other_formulas": [{"formula": "SrZn2Sn2", "space_group": "P2_1/m", "share_of_atoms": 0.75, "formation_energy_eV_per_atom": -0.401, "structure_is_from": "the Materials Project"}, {"formula": "SrSn2", "space_group": "P6_3mc", "share_of_atoms": 0.15, "formation_energy_eV_per_atom": -0.604, "structure_is_by_analogy": true}, {"formula": "Al", "share_of_atoms": 0.1}], "energy_above_that_mixture_meV_per_atom": 20}, "notes_on_the_results": {"notes": ["No lower state came from starting with parallel spins."]}, "run_times": {"relaxation_and_ground_state": ["The learned potential PET-MAD, first guess at the structure, which DFT may not use (10 atoms): 13 s on 4 vCPUs (AMD EPYC).", "r²SCAN single point, 5 runs (10 atoms): from 11 s (128 k-points, light settings) to 30 s (384 k-points) on 4 vCPUs (AMD EPYC), summing to 1.7 min.", "r²SCAN relaxation (10 atoms, 192 k-points, 5 steps): 11 s on 16 vCPUs (AMD EPYC).", "r²SCAN single point with band energies (10 atoms, 196 k-points, bands at 101 k-points): 15 s on 16 vCPUs (AMD EPYC).", "r²SCAN single point with density of states (10 atoms, 72 k-points, 576-point k-mesh for the density of states): 30 s on 4 vCPUs (AMD EPYC).", "r²SCAN+SOC single point with density of states (10 atoms, 72 k-points, 576-point k-mesh for the density of states): 21 s on 16 vCPUs (AMD EPYC).", "Together these used 22 vCPU-minutes."]}}